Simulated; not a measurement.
{"formula": "FeCo3Ir4", "space_group": "I4/mmm", "property": "relaxed structure and formation energy", "method": {"name": "r²SCAN", "program": "dft", "known_error": "On magnetic metals in our tests, it missed measured formation enthalpies by 0.08 eV per atom and volumes by 2% on average. Its competing phases and elements may have used any of our builds. Put on one zero, their energies agreed within 0.13 meV per atom in nine of ten, but about one magnetic run in fifty ended in another state."}, "notes": ["A learned potential took the relaxation's first steps, and DFT finished it. No distortion of lower symmetry was looked for, except any that an order of spins or orbitals brings, so the crystal may be unstable against one.", "The values with spin–orbit coupling rest on a further run, with no atom moved and the spins started along c. All the others leave it out.", "The hull is built from a list of measured and predicted phases of these elements, in the same method. Most of those were relaxed by a learned potential and then loosely by DFT, which in a few left the potential's cell as it was.", "In our tests the cohesive energies of 22 transition metals missed by 0.4 eV per atom on average, and a compound carries its elements' errors in proportion.", "The states at the Fermi level are averaged over about 0.1 eV.", "A label such as Co1 counts that element's sites, in the structure's order.", "The formation energy is relative to ferromagnetic bcc Fe, ferromagnetic fcc Co (lower in r²SCAN than its usual form) and fcc Ir.", "Our list of phases has no other structure of this formula, so none was compared.", "r²SCAN puts the magnetic metals Cr, Fe and Co too low in energy beside many of their compounds, so one that has been made can seem unstable, most of all where that element is among its competing phases. In our tests, the formation energies of CoSb, Co₂P, Zr₂Co, HfCo₂, FeGe, FeSi and Cr₃Si lay about 0.1 to 0.2 eV per atom above measured ones, but those of Pt's alloys with Cr or Fe (CrPt₃, FePt, FePt₃ and Fe₃Pt) lay about as far below.", "r²SCAN can give a metal moments that are too large, or that the real one lacks, and can choose the wrong order."], "caution": "Some of these results are doubtful; see the notes after them.", "structure": {"cell": {"a": 3.805, "c": 14.148}, "sites": [["Fe", "2a", 0, 0, 0], ["Co", "2b", 0, 0, 0.5], ["Co", "4e", 0, 0, 0.2501], ["Ir", "8g", 0, 0.5, 0.1264]], "relaxed_in": "r²SCAN", "before_relaxation": {"source": "a calculated one from the Alexandria database", "space_group": "I4/mmm", "cell": {"a": 3.76, "c": 14.42}, "sites": [["Fe", "2a", 0, 0, 0], ["Co", "2b", 0, 0, 0.5], ["Co", "4e", 0, 0, 0.2505], ["Ir", "8g", 0, 0.5, 0.1256]]}}, "values": {"formation_energy_eV_per_atom": 0.01, "energy_above_hull_meV_per_atom": 74, "cohesive_energy_eV_per_atom": 5.91, "band_gap_eV": 0.0, "states_at_fermi_level_per_eV_per_atom": 0.95, "unenhanced_sommerfeld_coefficient_mJ_per_K2_per_mol_of_atoms": 2.25, "density_g_per_cm3": 16.24, "volume_Å3_per_atom": 12.8, "magnetic_order": "ferrimagnetic", "kind_of_order_is_decided_in_this_method": false, "net_moment_μB_per_formula_unit": 0.01, "formation_energy_with_spin_orbit_eV_per_atom": 0.003, "band_gap_with_spin_orbit_eV": 0.0, "states_at_fermi_level_with_spin_orbit_per_eV_per_atom": 1.0, "dimensions_of_bonding": 3, "is_polar": false, "nearest_neighbours_Å": {"Co–Ir": 2.58, "Fe–Ir": 2.61}, "neighbours": {"Fe": "8 Ir at 2.61 Å and 4 Co at 2.69 Å [cuboctahedron]", "Co1": "8 Ir at 2.61 Å and 4 Fe at 2.69 Å [cuboctahedron]", "Co2": "8 Ir at 2.58 Å and 4 Co at 2.69 Å [cuboctahedron]", "Ir": "6 Co (4 at 2.58 and 2 at 2.61 Å), 2 Fe at 2.61 Å and 4 Ir at 2.69 Å [cuboctahedron]"}, "shortest_distances_of_other_pairs_Å": {"Fe–Fe": 3.81}, "lowest_mixture_of_other_formulas": [{"formula": "FeIr7", "space_group": "Fm-3m", "share_of_atoms": 0.571, "formation_energy_eV_per_atom": -0.071, "structure_is_from": "Alexandria"}, {"formula": "Co", "share_of_atoms": 0.304}, {"formula": "Fe3Co4", "space_group": "I4/mmm", "share_of_atoms": 0.125, "formation_energy_eV_per_atom": -0.189, "structure_is_from": "Alexandria"}], "energy_above_that_mixture_meV_per_atom": 74}, "notes_on_the_results": {"notes": ["Another order lies about as low in the rougher runs, and the net moment is small, so the kind of order isn't decided."]}, "run_times": {"relaxation_and_ground_state": ["The learned potential PET-OMat, first guess at the structure, which DFT may not use (8 atoms): 8 s on 4 vCPUs (Intel Xeon).", "r²SCAN single point, 11 runs (8 atoms): from 8 s (512 k-points, light settings) to 34 s (1,024 k-points, spin-polarised) on 4 vCPUs (AMD EPYC), summing to 3.6 min.", "r²SCAN single point, 9 runs (16 atoms, spin-polarised): from 9 s (256 k-points, light settings) to 2.6 min (512 k-points) on 16 vCPUs (AMD EPYC), summing to 4.9 min.", "r²SCAN relaxation, 4 runs (spin-polarised): from 13 s (8 atoms, 400 k-points, 5 steps) to 32 s (8 atoms, 400 k-points, 15 steps) on 16 vCPUs (AMD EPYC), summing to 92 s.", "r²SCAN single point with band energies (8 atoms, 1,024 k-points, bands at 184 k-points, spin-polarised): 16 s on 16 vCPUs (AMD EPYC).", "r²SCAN single point with density of states (8 atoms, 243 k-points, 1,944-point k-mesh for the density of states, spin-polarised): 13 s on 16 vCPUs (AMD EPYC).", "r²SCAN+SOC single point with density of states (8 atoms, 243 k-points, 1,944-point k-mesh for the density of states): 28 s on 16 vCPUs (AMD EPYC).", "Together these used 2.2 vCPU-hours."]}}